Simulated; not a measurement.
{"formula": "Ba2ScIrO6", "space_group": "Fm-3m", "property": "band gap", "method": {"name": "HSE06, without phonons or spin–orbit coupling", "program": "dft", "known_error": "In our one test on a magnet of a 4d or 5d metal HSE06's gap was about 2 eV wider than the measured one, and in 44 magnetic insulators of 3d metals it missed by 0.7 eV on average."}, "notes": ["The least direct gap is taken within one spin.", "HSE06's band edges were sought on its k-mesh, at points where the ground state's bands lie at or near their edges, and where its own levels pointed to a narrower gap. So a place that symmetry doesn't fix is usually taken from those bands, and is only rough.", "HSE06 with spin–orbit coupling isn't set up here for magnets.", "Spin–orbit coupling, which is left out, may change this gap.", "An atomic sphere holds only a third to three quarters of a 4d or 5d ion's spin.", "Coordinates of k are in the reciprocal axes of the conventional cell.", "The remaining notes are on the crystal's structure and ground state.", "Without a U, r²SCAN can turn an insulating oxide or halide with moments into a metal.", "The magnetic orders were compared without spin–orbit coupling, which is strong on Ir, and can change which is lowest.", "r²SCAN can give a metal moments that are too large, or that the real one lacks, and can choose the wrong order."], "caution": "Some of these results are doubtful; see the notes after them.", "values": {"band_gap_eV": 0.64, "gap_type": "indirect", "valence_top_at": "near k = (0.54, 0.54, 0.02)", "conduction_bottom_at": "Γ", "least_direct_gap_eV": 1.12, "least_direct_gap_at": "near k = (0.43, 0.24, 0.19)", "band_gap_with_spin_orbit_eV": null, "sizes_of_the_largest_moments_within_atomic_spheres_μB": {"Ir": 0.9, "O": 0.11}}, "structure": {"cell": {"a": 8.145}, "sites": [["Ba", "8c", 0.25, 0.25, 0.25], ["Sc", "4a", 0, 0, 0], ["Ir", "4b", 0.5, 0.5, 0.5], ["O", "24e", 0.2577, 0, 0]], "relaxed_in": "r²SCAN", "starting_structure": "a calculated one from the Materials Project"}, "ground_state": {"method": "r²SCAN", "program": "dft", "energy_above_hull_meV_per_atom": 0, "band_gap_eV": 0.0, "band_gap_with_spin_orbit_eV": 0.0, "magnetic_order": "ferromagnetic"}, "notes_on_the_results": {"notes": ["Both edges belong to the minority spin.", "HSE06's state is the lower of two that were found with the d or f orbitals filled differently, by 17 meV per atom.", "HSE06 can hold up moments and open a false gap in a compound of a 4d or 5d metal that is really a metal, as many ruthenates and molybdates are.", "The structure was relaxed as a metal's, since r²SCAN leaves it no gap.", "The remaining notes are on the crystal's structure and ground state.", "The Ir ions lie on a symmetry axis and, by a rough count from the net moment, may have their d level partly filled. Uniform strains that split it led to no clearly lower state, but no run started from a Jahn–Teller distortion that alternates from ion to ion. So r²SCAN could have missed a gap that needs such a distortion, or an order of the orbitals or charges.", "By the formula's charges, its Ir has four 5d electrons, and in an octahedron spin–orbit coupling usually leaves such an ion with no moment (J = 0). So the real crystal may well have no moments on Ir, and no order of them. In our tests K₂OsBr₆ and Ba₂YIrO₆ kept their moments even with the coupling, though both are really non-magnetic (Warzanowski et al., doi:10.1103/PhysRevB.108.125120, 2023; and Hammerath et al., arXiv:1707.06027, 2017)."]}, "run_times": {"this_property": ["HSE06 single point with band energies, 5 runs (10 atoms, 5×5×5 k-mesh, spin-polarised): from 2.7 min (bands at 7 k-points) to 7.2 min (bands at 14 k-points) on 16 vCPUs (AMD EPYC), summing to 25 min.", "PBEsol+U single point, 3 runs (10 atoms, 16 k-points, spin-polarised): 3 to 6 s each on 4 vCPUs (AMD EPYC), summing to 14 s.", "PBEsol+U search for the lowest filling of the orbitals (10 atoms, 16 k-points, spin-polarised, light settings): 62 s on 4 vCPUs (AMD EPYC).", "PBEsol+U single point (10 atoms, 16 k-points, spin-polarised): 6 s on 4 vCPUs (AMD EPYC).", "Together these used 6.7 vCPU-hours."]}}